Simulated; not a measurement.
{"formula": "MgGa2V3O8", "space_group": "C2/m", "property": "surface energy and band edges", "of": {"face": "(1 0 0)", "terminations": ["MgVO4, with Ga at 1.02 Å beneath it as cut", "Ga, with V2O4 at 1.05 Å beneath it as cut"]}, "method": {"name": "r²SCAN on a slab, with HSE06 for the band edges that are marked so", "program": "dft", "known_error": "Magnets with a gap are untested, and on ten faces of other crystals ionisation energies were on average 0.8 eV too low in r²SCAN and 0.4 eV off in HSE06, and up to 1.7 and 1.1 too low."}, "notes": ["The slab was started in the crystal's magnetic order, and no other was tried at the face.", "The moments are sizes, for each element's outermost atoms, however deep those lie. Each is within a sphere whose radius is about 0.4 of its atom's shortest bond, so a change in that bond at the face changes the value by that alone.", "The cut breaks 8.6 V–O (2.01 to 2.06 Å), 5.7 Ga–O (1.86 Å) and 2.9 Mg–O (2.04 Å) bonds per nm², for the two new faces together.", "The slab's two sides differ, so its energy and stress are their means, and any pair of numbers is in the order of the terminations.", "The slab's atoms weren't shaken in DFT, so any distortion that orders the orbitals at the face may have been missed. In our tests with a U on six faces whose ions have a choice of orbitals, shaking lowered two surface energies, by 12 and 23%.", "The slab is bare and stoichiometric. A learned potential (PET-OMat) chose its cut and starting positions, from which r²SCAN relaxed it, with its middle held. A reconstruction may have been missed.", "The remaining notes are on the crystal's structure and ground state.", "r²SCAN can choose the wrong magnetic order, or give one to a crystal that really has none."], "caution": "Some of these results are doubtful; see the notes after them.", "structure": {"cell": {"a": 10.129, "b": 5.835, "c": 5.925, "beta": 124.38}, "sites": [["Mg", "2a", 0, 0, 0], ["Ga", "4i", 0.3768, 0, 0.13], ["V", "2c", 0, 0, 0.5], ["V", "4f", 0.25, 0.25, 0.5], ["O", "4i", 0.245, 0, 0.2555], ["O", "4i", 0.2463, 0, 0.7412], ["O", "8j", 0.004, 0.2408, 0.2545]], "relaxed_in": "r²SCAN", "starting_structure": "a guess, made by putting other elements into another crystal's structure, and relaxing or resizing it with learned potentials", "slab": {"atoms": 84, "thickness_A": 24.8, "surface_cell": {"a": 5.97, "b": 5.85, "gamma": 90.0}}}, "values": {"mean_surface_energy_J_per_m2": 1.3, "ionisation_energy_eV": [4.21, 4.07], "electron_affinity_eV": [3.78, 3.65], "ionisation_energy_hse06_eV": [5.71, 4.78], "electron_affinity_hse06_eV": [4.07, 3.13], "mean_tensile_surface_stress_averaged_over_directions_N_per_m": 1.1, "outer_atoms_move_out_from_slab_middle_A": [{"O": {"least": -0.21, "greatest": -0.07}, "V": -0.22, "Mg": -0.08}, {"Ga": 0.23}], "moment_within_spheres_of_topmost_atoms_μB": [{"V": 1.25}, {"V": 1.53}], "their_moment_within_spheres_in_the_crystal_μB": [{"V": 1.75}, {"V": 1.65}]}, "ground_state": {"method": "r²SCAN", "program": "dft", "energy_above_hull_meV_per_atom": 0, "magnetic_order": "antiferromagnetic"}, "notes_on_the_results": {"notes": ["HSE06 changes the step in potential across the face by 0.8 eV, far more than usual, so its band edges are less sure.", "In r²SCAN+U (U = 1 eV on V) the crystal is a metal. Here it's relaxed and cut without the U, which our slabs keep only for closed shells, or for magnets with a clear gap. The slab's d or f electrons may still have settled in other orbitals than the crystal's, which isn't checked directly.", "Another cut of this face gives 1.26 J/m², as the mean of its two sides.", "The remaining notes are on the crystal's structure and ground state.", "The crystal's structure is within 0.1 Å of space group R-3m.", "In its magnetic order, a distortion strains the crystal by up to 0.6% and shifts atoms by up to 0.05 Å, which is averaged out in the structure that is given.", "Without a U, the gap in r²SCAN of a compound with moments on an open d shell can be several times too narrow."]}, "run_times": {"this_property": ["The learned potential PET-OMat, first guess at the structure, which DFT may not use (28 atoms): 10 s on 4 vCPUs (AMD EPYC).", "The learned potential PET-OMat, screening and relaxations of candidate slabs, 4 runs: from 1.9 min (at most 96 atoms, 1 face) to 11 min (at most 200 atoms, 7 faces) on 16 vCPUs (AMD EPYC), summing to 25 min.", "r²SCAN single point, 28 runs (spin-polarised): from 22 s (28 atoms, 5×5×5 k-mesh) to 27 min (84 atoms, 100 k-points, cell with vacuum) on 16 vCPUs, summing to 3.1 h.", "r²SCAN single point, 4 runs (140 atoms, 60 k-points, spin-polarised, cell with vacuum): 14 to 31 min each on 32 vCPUs, summing to 99 min.", "r²SCAN relaxation in a fixed cell, 12 runs (spin-polarised, cell with vacuum): from 2.4 min (84 atoms, 12 k-points, 7 steps) to 11 min (84 atoms, 28 k-points, 6 steps) on 16 vCPUs, summing to 63 min.", "r²SCAN relaxation in a fixed cell, 2 runs (140 atoms, 28 k-points, spin-polarised, cell with vacuum): 24 min (7 steps) and 29 min (6 steps) on 32 vCPUs (Intel Xeon).", "r²SCAN single point with band energies, 6 runs (spin-polarised): from 10 s (28 atoms, 24 k-points, bands at 1 k-point) to 16 min (140 atoms, 15 k-points, bands at 22 k-points, cell with vacuum) on 16 vCPUs, summing to 36 min.", "r²SCAN single point with band energies (140 atoms, 60 k-points, bands at 22 k-points, spin-polarised, cell with vacuum): 39 min on 32 vCPUs (Intel Xeon).", "HSE06 single point with band energies (28 atoms, 24 k-points, bands at 2 k-points, spin-polarised): 3.0 min on 16 vCPUs (Intel Xeon).", "HSE06 single point, 4 runs (spin-polarised, cell with vacuum): from 5.0 min (56 atoms, 9 k-points) to 12 min (84 atoms, 6 k-points) on 16 vCPUs, summing to 36 min.", "HSE06 single point, 2 runs (84 atoms, 8 k-points, spin-polarised, cell with vacuum): 18 to 19 min each on 32 vCPUs.", "Together these used 215 vCPU-hours.", "These runs were for 6 cuts of its faces together."]}}